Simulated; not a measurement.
{"formula": "Sr4N2Se", "space_group": "Cmcm", "property": "Bader charges", "method": {"name": "r²SCAN, with Bader's analysis of the density", "program": "our DFT code", "known_error": "In our tests on over 100 crystals, our DFT code's and VASP's mean charges of an element differed by 0.01 e in the median, and by about 0.3 e at most, in perchlorates, where our DFT code's match a calculation with all the electrons."}, "notes": ["Sites are numbered by element in the order of the structure's list, and are given only where an element's atoms differ by 0.05 e or more.", "A Bader charge is not an oxidation state: in a salt it's usually smaller, and in an alloy it also counts how the atoms share the space.", "Our own script averages the atoms' charges, and gives any maximum of the density on a bond between two like atoms of a non-metal or metalloid to those atoms."], "values": {"mean_charges_e": {"Sr": 1.38, "N": -2.01, "Se": -1.52}, "charges_of_unlike_sites_e": {"Sr1": 1.45, "Sr2": 1.36, "Sr3": 1.36}, "mean_basin_volumes_Å3": {"Sr": 20.4, "N": 24.1, "Se": 39.0}}, "structure": {"cell": {"a": 3.988, "b": 13.075, "c": 12.942}, "sites": [["Sr", "4a", 0, 0, 0], ["Sr", "4c", 0, 0.4362, 0.25], ["Sr", "8f", 0, 0.2651, 0.6028], ["N", "8f", 0, 0.3615, 0.0676], ["Se", "4c", 0, 0.1081, 0.25]], "relaxed_in": "r²SCAN", "starting_structure": "a calculated one from the Alexandria database"}, "ground_state": {"method": "r²SCAN", "program": "our DFT code", "energy_above_hull_meV_per_atom": 29, "magnetic_order": "none"}, "notes_on_the_results": {"notes": ["The remaining notes are on the crystal's structure and ground state.", "At its size, the gap in r²SCAN is typically 20 to 40% too narrow, by our tests, and can be under half the real one."]}, "run_times": {"this_property": ["Our DFT code, r²SCAN single point with Bader charges (14 atoms, 180 k-points): 37 s on 4 vCPUs (AMD EPYC)."]}}